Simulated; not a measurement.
{"formula": "Pr3Mn4Sn4", "space_group": "Immm", "property": "surface energy and work function", "of": {"face": "(0 1 1)", "termination": "Pr, with Mn at 0.10 Å and Sn at 0.47 Å beneath it as cut"}, "method": {"name": "r²SCAN on a slab", "program": "our DFT code", "known_error": "In our r²SCAN tests on four faces of Fe and Ni, work functions were 0.25 to 1.0 eV too low, and Fe's mean surface energy matched measurement; other magnets' are untested."}, "notes": ["The slab was started in the crystal's magnetic order, and no other was tried at the face.", "The surface stress is rough: in our test on one face of a metal, it went from 0.8 to 1.9 N/m with the mesh and the thickness.", "The moments are sizes, for each element's outermost atoms, however deep those lie. Each is within a sphere whose radius is about 0.4 of its atom's shortest bond, so a change in that bond at the face changes the value by that alone.", "The slab is bare and stoichiometric. A learned potential (PET-OMat) chose its cut and starting positions, from which r²SCAN relaxed it. A reconstruction may have been missed, and no other thickness was tried.", "The values leave out spin–orbit coupling.", "The remaining notes are on the crystal's structure and ground state.", "Pr is calculated as trivalent, with its 4f electrons held in the core, so their moment and levels are left out. Its PAW file is pslibrary's, regenerated with an added f projector that was set by agreement with VASP.", "The ground state's values with spin–orbit coupling are our DFT code's without it, plus the changes that VASP finds in r²SCAN, since our DFT code can't add it with our PAW files that hold 4f electrons in the core.", "r²SCAN can give a metal moments that are too large, or that the real one lacks, and can choose the wrong order.", "r²SCAN's large moments on Mn made several metals' volumes over 5% too large in our tests."], "values": {"surface_energy_J_per_m2": 0.96, "work_function_eV": 3.2, "tensile_surface_stress_averaged_over_directions_N_per_m": 0.3, "outer_atoms_move_out_from_slab_middle_A": {"Pr": -0.12}, "moment_within_spheres_of_topmost_atoms_μB": {"Mn": 4.15}, "their_moment_within_spheres_in_the_crystal_μB": {"Mn": 4.02}}, "structure": {"cell": {"a": 4.642, "b": 7.534, "c": 15.182}, "sites": [["Pr", "2a", 0, 0, 0], ["Pr", "4j", 0.5, 0, 0.3742], ["Mn", "8l", 0, 0.3137, 0.3266], ["Sn", "4h", 0, 0.196, 0.5], ["Sn", "4i", 0, 0, 0.2177]], "relaxed_in": "r²SCAN", "starting_structure": "a calculated one from the Materials Project", "slab": {"atoms": 22, "thickness_A": 13.5, "surface_cell": {"a": 4.64, "b": 8.79, "gamma": 74.7}}}, "ground_state": {"method": "r²SCAN", "program": "our DFT code", "energy_above_hull_meV_per_atom": 0, "magnetic_order_without_4f_moments": "antiferromagnetic"}, "notes_on_the_results": {"notes": ["The cut breaks 10.2 Pr–Mn (3.39 Å), 10.2 Pr–Sn (3.35 Å), 5.1 Mn–Sn (2.88 Å), 2.5 Pr–Pr (3.82 Å) and 2.5 Sn–Sn (2.95 Å) bonds per nm², for the two new faces together."]}, "run_times": {"this_property": ["The learned potential PET-OMat, first guess at the structure, which DFT may not use (11 atoms): 9 s on 4 vCPUs (AMD EPYC).", "The learned potential PET-OMat, screening and relaxations of candidate slabs, 3 runs (at most 96 atoms): from 43 s (1 face) to 4.3 min (13 faces) on 16 vCPUs (AMD EPYC), summing to 6.0 min.", "Our DFT code, r²SCAN relaxation in a fixed cell, 3 runs (spin-polarised, cell with vacuum): from 77 s (22 atoms, 40 k-points, 6 steps) to 4.8 min (55 atoms, 15 k-points, 5 steps) on 16 vCPUs (AMD EPYC), summing to 7.9 min.", "Our DFT code, r²SCAN single point, 6 runs (spin-polarised): from 2.5 min (22 atoms, 96 k-points, cell with vacuum) to 7.2 min (55 atoms, 32 k-points, cell with vacuum) on 16 vCPUs, summing to 22 min.", "Together these used 9.5 vCPU-hours.", "These runs were for 3 cuts of its faces together."]}}